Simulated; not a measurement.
{"reaction": "Fe(CO)4(N2) → Fe(CO)4 + N2", "what": "Loss of N2 from tetracarbonyl(dinitrogen)iron as a neutral molecule, in the gas", "ligands": {"CO": "carbonyl", "N2": "dinitrogen"}, "about": "Each species is calculated as one uncharged molecule in vacuum, in its lowest form found, whatever its form in a real solid, liquid or vapour. Molecules are chosen to fill series, and some have never been made.", "series": ["Loss of L from Fe(CO)4L as a neutral molecule, in the gas"], "method": {"program": "The DFT code, in Gaussian basis sets, with all electrons and scalar relativity (X2C).", "structures": "Shapes, conformers and spins were searched with the learned potential OrbMol-v2. The lowest few of each spin were then relaxed in PBE0-D3(BJ), which also gave the harmonic vibrations. That used x2c-TZVPPall on C and H, and the energies' basis on other atoms.", "energies": "Single points on those structures, each with a search for lower electronic states, in x2c-TZVPPall (quadruple zeta from K on) with added diffuse functions, and with no counterpoise correction. Open shells are unrestricted, and so is a singlet where that lowers it. Each species has the spin that is lowest in ωB97M-V, which is the main method. ωB97M(2) is a double hybrid. Its second-order term can fail badly for a partly filled d shell, above all in the first row.", "CCSD(T)": "On restricted Hartree–Fock orbitals, in x2c-TZVPPall, plus MP2's change on going to x2c-QZVPPall with added diffuse functions. Hf to Hg instead have cc-pwCVTZ-PP and cc-pwCVQZ-PP, with core potentials. The valence is correlated, with any shells just under it, and the rest is frozen. It isn't extrapolated to a complete basis.", "thermal_terms": "An ideal gas at 1 bar, of rigid rotors with PBE0-D3(BJ)'s unscaled harmonic vibrations. The entropy of modes under about 100 cm⁻¹ is damped by Grimme's formula. Only one conformer counts, so entropies and free energies of floppy molecules are rough. All the methods share these terms, and the spin–orbit shift.", "charges_and_bond_orders": "Intrinsic charges and spin populations come from the DFT code's own form of intrinsic atomic orbitals, and bond orders are Wiberg–Mayer indices in similar orbitals.", "spin_orbit_coupling": "Only degenerate radicals' first-order lowering is counted, from their PBE0 orbitals, or for a free atom from the DFT code's built-in PBE atom."}, "check_against_measurements": "On 25 measured binding enthalpies of neutral ligands (mostly CO on transition metals, and amines and ethers on group 13), ωB97M-V is off by a mean of 13 kJ/mol (12%), and misses the marks that were set beforehand. Its changes between like molecules are 52% off, and 23 of the 27 clear ones have the right sign. The other methods' mean errors are PBE0-D3(BJ) 14% (a miss), r²SCAN-D4 17% (a miss), ωB97M(2) 27% (a miss), CCSD(T) 9.9% on 18. CCSD(T)'s leaves out 2 cases with a free Cu atom or opposed spins, withheld by a rule made after this check showed that such values can be far off.", "check_of_the_search": "Of 139 random reactions that were searched again, with 2.5 times the effort and other random starts, 0 of 263 species and 2 of 32 saddles came out over 4 kJ/mol lower. The largest fall in a barrier was 41 kJ/mol (13%). The reaction enthalpies moved by a mean of 0.1 kJ/mol (0.04%). That leaves out 1 whose repeat hadn't ended.", "doubts": ["Some of these results are doubtful; see the notes after them."], "products_less_reactants": {"enthalpy_at_298_K_kJ_per_mol": {"ωB97M-V": 37.9, "PBE0-D3(BJ)": 50.2, "r²SCAN-D4": 72.4, "ωB97M(2)": 133.2, "CCSD(T)": 83.0}, "agreement": "The 5 values agree on its sign. They span 95 kJ/mol, or 252% of ωB97M-V's.", "its_parts_kJ_per_mol": {"ωB97M-V electronic energy": 46.6, "spin–orbit shift": 0.0, "PBE0-D3(BJ) zero-point energy": -12.9, "heating to 298 K": 4.1}, "PBE0-D3(BJ)_entropy_at_298_K_J_per_mol_K": 171, "ωB97M-V_Gibbs_energy_at_1_bar_kJ_per_mol": {"298 K": -13, "500 K": -48, "700 K": -82}, "D3(BJ)_dispersion's_part_of_PBE0's_value_kJ_per_mol": 10.1}, "the_broken_bond_in_PBE0-D3(BJ)": {"ligand": "N2", "distances_Å": {"Fe–N": 1.877}, "bond_order": 0.43, "relaxed_force_constant_N_per_m": 181, "ligand's_intrinsic_charge_e": 0.0, "ligand's_Bader_charge_e": -0.11, "electronic_energy_to_part_the_unrelaxed_fragments_kJ_per_mol": 135, "their_relaxation_afterwards_kJ_per_mol": {"the rest": -76, "the ligand": 0}}, "ceilings_on_the_rate": {"method": "A rough ceiling, as no path was searched: the equilibrium constant, times the rate at which the two products would rejoin if every collision of hard spheres 5 Å across did so, and at most kT/h. A barrier to rejoining, a change of spin or the need to line up makes the real rate lower, perhaps by powers of ten. It's the forward rate alone, in the high-pressure limit, so a small molecule at a reactor's pressure can be far slower, and a surface far faster. The rates aren't checked against measurements, and an error of 10 kJ/mol changes one 8-fold at 300 °C. The methods share their entropies, whose error can be tenfold too, and isn't in the spread.", "200 °C": {"log10_of_the_rate_per_s": {"ωB97M-V": 13.0, "PBE0-D3(BJ)": 13.0, "r²SCAN-D4": 10.8, "ωB97M(2)": 4.1, "CCSD(T)": 9.7}, "spread_across_methods_in_powers_of_ten": 8.9, "at the cap that kT/h sets": ["ωB97M-V", "PBE0-D3(BJ)"]}, "300 °C": {"log10_of_the_rate_per_s": {"ωB97M-V": 13.1, "PBE0-D3(BJ)": 13.1, "r²SCAN-D4": 12.2, "ωB97M(2)": 6.7, "CCSD(T)": 11.2}, "spread_across_methods_in_powers_of_ten": 6.4, "at the cap that kT/h sets": ["ωB97M-V", "PBE0-D3(BJ)"]}, "400 °C": {"log10_of_the_rate_per_s": {"ωB97M-V": 13.1, "PBE0-D3(BJ)": 13.1, "r²SCAN-D4": 13.1, "ωB97M(2)": 8.4, "CCSD(T)": 12.3}, "spread_across_methods_in_powers_of_ten": 4.7, "at the cap that kT/h sets": ["ωB97M-V", "PBE0-D3(BJ)"]}}, "species": [{"species": "Fe(CO)4(N2)", "name": "tetracarbonyl(dinitrogen)iron", "formula": "C4FeN2O4", "spin": "singlet", "spins_tried": ["singlet", "triplet"], "starts_relaxed": {"by the learned potential": 21, "by DFT, until clearly higher": 3}, "in_PBE0-D3(BJ)": {"bonds_to_the_centre": [{"ligand": "CO", "count": 3, "distances_Å": {"Fe–C": 1.797}, "bond_order": 0.76, "relaxed_force_constant_N_per_m": 272, "ligand's_intrinsic_charge_e": -0.16}, {"ligand": "CO", "count": 1, "distances_Å": {"Fe–C": 1.77}, "bond_order": 0.86, "relaxed_force_constant_N_per_m": 313, "ligand's_intrinsic_charge_e": -0.07}, {"ligand": "N2", "count": 1, "distances_Å": {"Fe–N": 1.877}, "bond_order": 0.43, "relaxed_force_constant_N_per_m": 181, "ligand's_intrinsic_charge_e": 0.0}], "angles_degrees": {"C–Fe–C": [89, 120], "C–Fe–N": [91, 180]}, "centre's_charge_e": {"intrinsic": 0.53, "Bader": 0.78}, "dipole_moment_D": 0.82, "highest_filled_level_eV": -7.11, "orbital_gap_eV": 5.7, "zero_point_energy_kJ_per_mol": 113.2, "entropy_at_298_K_J_per_mol_K": 434, "strongest_harmonic_infrared_bands_[cm⁻¹,km/mol]": [[664, 215], [2100, 2643], [2121, 509], [2183, 310], [2394, 184]], "atoms_Å": "Fe 0.000 0.000 0.000; C -0.475 1.239 1.212; O -0.750 2.023 1.990; C 0.652 0.509 -1.595; O 1.091 0.833 -2.595; C -0.088 -1.746 0.418; O -0.118 -2.850 0.693; C 1.646 0.040 0.650; O 2.703 0.066 1.068; N -1.745 -0.043 -0.690; N -2.764 -0.068 -1.092"}}, {"species": "Fe(CO)4", "name": "tetracarbonyliron", "formula": "C4FeO4", "spin": "triplet", "⟨S²⟩_in_ωB97M-V": 2.028, "spins_tried": ["singlet", "triplet"], "electronic_energies_of_other_low_spins_over_this_one_kJ_per_mol": {"singlet": {"ωB97M-V": 43.4, "PBE0-D3(BJ)": 39.7, "r²SCAN-D4": 29.1, "ωB97M(2)": -34.8}}, "starts_relaxed": {"by the learned potential": 34, "by DFT, until clearly higher": 4}, "in_PBE0-D3(BJ)": {"bonds_to_the_centre": [{"ligand": "CO", "count": 2, "distances_Å": {"Fe–C": 1.818}, "bond_order": 0.77, "relaxed_force_constant_N_per_m": 229, "ligand's_intrinsic_charge_e": -0.17}, {"ligand": "CO", "count": 2, "distances_Å": {"Fe–C": 1.844}, "bond_order": 0.74, "relaxed_force_constant_N_per_m": 212, "ligand's_intrinsic_charge_e": -0.13}], "angles_degrees": {"C–Fe–C": [97, 99, 151]}, "centre's_charge_e": {"intrinsic": 0.59, "Bader": 0.76}, "centre's_intrinsic_spin_population": 1.63, "dipole_moment_D": 1.11, "highest_filled_level_eV": -6.86, "orbital_gap_eV": 3.75, "zero_point_energy_kJ_per_mol": 85.5, "entropy_at_298_K_J_per_mol_K": 413, "strongest_harmonic_infrared_bands_[cm⁻¹,km/mol]": [[439, 44], [526, 64], [559, 83], [2094, 1078], [2106, 2734]], "atoms_Å": "Fe 0.000 0.000 0.000; C 0.174 -1.719 -0.566; O 0.274 -2.796 -0.920; C -1.809 0.006 0.181; O -2.941 0.002 0.293; C 0.143 0.866 -1.621; O 0.186 1.359 -2.643; C 0.480 -0.215 1.768; O 0.734 -0.396 2.859"}}, {"species": "N2", "name": "nitrogen", "formula": "N2", "smiles": "N#N", "spin": "singlet"}], "notes_on_the_results": {"doubts": ["ωB97M-V's reaction energy is 45 kJ/mol below CCSD(T)'s 92 (both electronic), so the main value is unsure.", "The reaction energy by ωB97M(2) lies 61 kJ/mol outside the range of ωB97M-V, PBE0-D3(BJ) and r²SCAN-D4. Either side may be wrong, as where one determinant describes a species badly.", "The methods disagree on the spin of Fe(CO)4: the singlet is lower in ωB97M(2). Every value is for the triplet.", "The DFT code warned of Fe(CO)4(N2) in CCSD(T) (failed full ci check), so that method's value is less sure.", "CCSD(T) is unsure for Fe(CO)4, whose T1 diagnostic is 0.046."]}, "run_times": ["search over shapes, conformers and spins, with the learned potential OrbMol-v2, 3 runs (2 to 11 atoms): 12 to 100 s each on 4 vCPUs (AMD EPYC, Intel Xeon).", "PBE0-D3(BJ) relaxations and vibrations, in the DFT code (11 atoms): 1,008 s on 8 vCPUs (AMD EPYC).", "single points in four functionals, with PBE0's charges and bond orders, in the DFT code (11 atoms): 166 s on 8 vCPUs (AMD EPYC).", "PBE0-D3(BJ) relaxations and vibrations, in the DFT code, 2 runs (2 to 9 atoms): 4 to 2,330 s each on 4 vCPUs (AMD EPYC).", "single points in four functionals, with PBE0's charges and bond orders, in the DFT code, 3 runs (2 to 9 atoms): 9 to 347 s each on 4 vCPUs (AMD EPYC).", "CCSD(T) in a triple-zeta basis, and MP2 in a quadruple-zeta one, in the DFT code, 2 runs (9 to 11 atoms): 584 to 1,869 s each on 16 vCPUs (AMD EPYC).", "CCSD(T) in a triple-zeta basis, and MP2 in a quadruple-zeta one, in the DFT code (2 atoms): 3 s on 4 vCPUs (AMD EPYC).", "PBE0-D3(BJ) single points of the two unrelaxed fragments, in the DFT code (9 atoms): 35 s on 4 vCPUs (AMD EPYC)."]}